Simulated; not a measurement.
{"formula": "K2BaMnV2O8", "space_group": "P-3m1", "property": "band gap and magnetic moments under pressure", "method": {"name": "r²SCAN+U (U = 1.7 eV on Mn and 1 eV on V), from cells of slightly less and more volume with the shape and atoms relaxed, at 0 K", "program": "dft", "known_error": "In our tests of r²SCAN on nine mostly stiff crystals without moments, the gap's dE/d ln V was on average 1.0 eV from the measured one and its dE/dP 7 meV per GPa, though a soft crystal's error per GPa can be many times that, and those tests say nothing of a magnet's slopes."}, "notes": ["The remaining notes are on the crystal's structure and ground state.", "In our tests on oxides of divalent Mn or Ni, the gap in r²SCAN with a U was mostly too narrow, by up to 1.8 eV.", "r²SCAN+U can choose the wrong magnetic order, or give one to a crystal that really has none."], "caution": "The crystal's structure or ground state is in some doubt; see the notes after the results.", "values": {"gap_slope_with_pressure_meV_per_GPa": -60.5, "gap_slope_with_log_volume_eV": 4.42, "least_direct_gap_slope_with_log_volume_eV": 4.1, "log_moment_slope_with_log_volume": -0.02, "hydrostatic_bulk_modulus_GPa": 73.1}, "structure": {"cell": {"a": 5.707, "c": 7.367}, "sites": [["K", "2d", "1/3", "2/3", 0.3442], ["Ba", "1a", 0, 0, 0], ["Mn", "1b", 0, 0, 0.5], ["V", "2d", "1/3", "2/3", 0.7695], ["O", "2d", "1/3", "2/3", 0.9968], ["O", "6i", 0.1697, 0.8303, 0.6877]], "relaxed_in": "r²SCAN+U (U = 1.7 eV on Mn and 1 eV on V)", "starting_structure": "a measured one from the Crystallography Open Database"}, "ground_state": {"method": "r²SCAN+U", "program": "dft", "energy_above_hull_meV_per_atom": 0, "band_gap_eV": 3.02, "magnetic_order": "ferromagnetic", "kind_of_order_is_decided_in_this_method": false}, "notes_on_the_results": {"notes": ["With 2% less and more volume (steps of 0.02 in ln V), and the shape and atoms relaxed, in the same magnetic order, the pressure changes by +1.53 and −1.39 GPa, which is a bulk modulus of 73.1 GPa. Each 1% of volume changes a by 0.34% and c by 0.33%.", "The r²SCAN+U gap changes by −89 meV when squeezed and by +88 meV when stretched, so dE/d ln V is 4.42 eV and dE/dP is −60.5 meV per GPa.", "The least direct gap changes by −82 meV when squeezed and by +81 meV when stretched, so its dE/d ln V is 4.10 eV and its dE/dP is −56.1 meV per GPa.", "The integral of the spin density's size, which is 0.36 μB per atom, changes by +0.04% when squeezed and by −0.04% when stretched, so d ln m/d ln V is −0.02. The net moment doesn't change.", "The remaining notes are on the crystal's structure and ground state.", "The magnetic order is undecided, since the lowest states are too close to rank with confidence.", "The gap depends on the order: in r²SCAN+U and on the same k-points, another state, with opposed spins and no net moment, has a gap that is 0.05 eV wider."]}, "run_times": {"this_property": ["r²SCAN+U relaxation in a fixed cell, 5 runs (14 atoms, 240 k-points, spin-polarised): from 12 s (1 step) to 28 s (5 steps) on 16 vCPUs (AMD EPYC), summing to 94 s.", "r²SCAN+U single point with band energies, 3 runs (14 atoms, 240 k-points, bands at 37 k-points, spin-polarised): 13 to 14 s each on 16 vCPUs (AMD EPYC), summing to 40 s.", "Together these used 36 vCPU-minutes."]}}